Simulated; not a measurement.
{"formula": "CuPSe3", "space_group": "C2/m", "property": "effective masses", "method": {"name": "r²SCAN+rVV10 without spin–orbit coupling or phonons, as the bare bands' conductivity masses, averaged over each edge's carriers at 300 K", "program": "The DFT code and BoltzTraP2 26.3.1", "known_error": "Our tests don't cover masses that fail their checks, or that are from a gap under 0.1 eV."}, "notes": ["Carrier masses, by BoltzTraP2 on the DFT code's bands in r²SCAN+rVV10 without spin–orbit coupling, whose gap is 0.08 eV. They are averaged over the carriers in all of a band edge's valleys at 300 K, with one relaxation time. The figures in these notes are only a guide, and aren't given as values.", "The remaining notes are on the crystal's structure and ground state.", "r²SCAN+rVV10 can choose the wrong magnetic order, or give one to a crystal that really has none."], "caution": "Some of these results are doubtful; see the notes after them.", "structure": {"cell": {"a": 6.427, "b": 10.425, "c": 7.234, "beta": 112.26}, "sites": [["Cu", "4g", 0, 0.1757, 0], ["P", "4i", 0.4508, 0, 0.8359], ["Se", "4i", 0.2293, 0, 0.2186], ["Se", "8j", 0.2422, 0.3245, 0.258]], "relaxed_in": "r²SCAN+rVV10", "starting_structure": "a calculated one from the Alexandria database"}, "values": {"electron_mass_mₑ": null, "hole_mass_mₑ": null}, "ground_state": {"method": "r²SCAN+rVV10", "program": "dft", "energy_above_hull_meV_per_atom": 0, "magnetic_order": "antiferromagnetic"}, "notes_on_the_results": {"notes": ["Electrons: 0.35 mₑ along b, 1.70 at 19° from the normal to the bc plane and 3.30 at 19° from c, with a harmonic mean of 0.80. Within the layers the mass runs from 0.35 mₑ along b to 2.16 along a, with a harmonic mean of 0.60. Their density-of-states mass, with all bands and valleys, is 2.85 mₑ. At the edge's own wavevector, the next band of its spin lies 0.16 eV higher. Among the states within 0.1 eV of the edge, that vertical distance falls to zero.", "Holes: 0.87 mₑ along b, 0.89 at 10° from the normal to the bc plane and 1.75 at 10° from c, with a harmonic mean of 1.05. Within the layers the mass runs from 0.87 mₑ along b to 1.03 along a, with a harmonic mean of 0.94. Their density-of-states mass, with all bands and valleys, is 3.13 mₑ. At the edge's own wavevector, the next band of its spin lies 0.31 eV lower. Among the states within 0.1 eV of the edge, that vertical distance falls to zero.", "The magnetic cell is twice as large as the crystal's primitive cell. That folds the bands, so the next band can be the same one, brought from another wavevector.", "With a gap under 0.1 eV the masses are unsure, since a slight error in the levels could close it, or change a light mass greatly.", "The remaining notes are on the crystal's structure and ground state.", "Only some starts reach its moments, and DFT often gives such a metal moments that the real one lacks, so this one's may not be real.", "In r²SCAN+rVV10, a gap as narrow as this crystal's is often half the real one, or less."]}, "run_times": {"this_property": ["r²SCAN+rVV10 single point with band energies, 7 runs (20 atoms, 256 k-points, spin-polarised): from 52 s (bands at 2 k-points) to 2.9 min (bands at 320 k-points) on 16 vCPUs (AMD EPYC), summing to 13 min.", "BoltzTraP2, band interpolation and Boltzmann transport (20 atoms, 14 bands, 793 irreducible k-points): 30 s on 4 vCPUs (AMD EPYC).", "Together these used 3.5 vCPU-hours."]}}